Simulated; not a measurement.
{"formula": "TiO2", "space_group": "I4_1/amd", "property": "a dopant's or impurity's charge states, levels and formation energy", "of": {"defect": "Nb on Ti's site"}, "series": ["Guests on Ti's site in TiO2 (I4_1/amd)", "Nb on Ti's site in different crystals"], "results": {"r²SCAN": {"method": {"name": "r²SCAN supercell at one k-point, searched from several starting structures in PBEsol, corrected for its size, and set against HSE06's band edges, with the energies of the states that are stable or nearly so from a larger supercell of 144 atoms", "program": "VASP 6.6.1 for the supercells and the alignment of the band edges, and our DFT code for the host's permittivities, gap in HSE06 and competing phases, with our own scripts for the search, the relaxations and the size correction", "known_error": "As it's run here, against 33 measured levels of 4d and 5d metals on a site (21 in Si or Ge), this method was 0.18 eV off on average, or 14% of the gap (35% at worst), and mostly too high, where guessing mid-gap is 26% off. Any that it didn't find in the gap (5) count as at its edge. That passed our mark. As it's run here, 16 levels of single donors were 0.12 eV from measured ones on average, or 39% of their mean depth. It gave no value for 4 more, which may be the harder ones. The tests of the method as it's run here weren't blind: the calculation, and our rules for which values count, were refined after results on those cases had been seen, though nothing was fitted to them. With earlier builds and no larger supercell, a blind test missed our pass mark on 20 donors, whose depths were 0.15 eV from measured ones on average (75% of the mean depth). Formation energies were checked only for 8 interstitial 3d metals in Si, and were 0.43 eV (16%) from measured ones on average, and mostly too low.", "formation_energies": "They are VASP's, all raised by 0.10 eV, which is our DFT code's difference from it on single points at a charge of +1, each with its own elements. That is because VASP's PAW files here are lighter."}, "values": {"host_band_gap_in_HSE06_eV": 3.63, "stable_charges": [1, 0], "further_charges_may_be_stable": true, "transition_levels": [{"charges": "+1/0", "rests_on": "a hydrogen-like model with r²SCAN's band mass", "above_valence_band_eV": 3.63, "below_conduction_band_eV": 0.0, "kind": "shallow donor"}], "formation_energy_with_fermi_level_at_valence_band_top_eV": {"+1": -3.65, "0": -0.02}, "formation_energy_with_fermi_level_in_mid_gap_eV": -1.83, "growth_for_these_energies": {"favours_the_defect": "most", "chemical_potentials_from_elements_at_0_K_eV": {"Nb": -1.16, "Ti": -2.78}, "in_equilibrium_with": ["solid NbO₂ from the Materials Project"]}}, "bader_charges": {"method": "Bader's partition of r²SCAN's density in our DFT code, on VASP's structures and spins, in units of e. They are usually much smaller than formal charges.", "by_the_cell's_charge": {"+1": {"guest": 2.92, "atom_that_it_replaces": 2.37, "nearest_neighbours": [{"element": "O", "count": 6, "mean_charge": -1.2, "in_the_perfect_crystal": -1.19}]}}}, "second_code": {"method": "Our DFT code repeated the stable states in r²SCAN as single points on VASP's structures and spins, with its own PAW files and its own energies of the elements. It then searched each for a lower electronic state, with the spin free and the atoms held. The structures, the band edges, any change in a larger supercell and any hydrogen-like estimate are taken from the first calculation, so those aren't checked.", "formation_energy_from_the_elements_in_mid_gap": {"VASP_eV": -0.31, "dft_eV": -0.21, "difference_as_percent": 32.1}, "search_by_charge": {"+1": "It found no state more than 0.05 eV lower."}}}, "HSE06": {"method": {"name": "HSE06 supercell at one k-point, with the atoms relaxed from where r²SCAN left them after a search in PBEsol, and corrected for its size, with r²SCAN's changes of energy in a larger supercell of 144 atoms", "program": "Our DFT code, after the semilocal runs in VASP 6.6.1, with our own scripts for the search, the relaxations and the size correction", "known_error": "As it's run here, against 33 measured levels of 4d and 5d metals on a site (21 in Si or Ge), this method was 0.12 eV off on average, or 10% of the gap (32% at worst), and mostly too high, where guessing mid-gap is 26% off. Any that it didn't find in the gap (6) count as at its edge. That passed our mark. As it's run here, 19 levels of single donors were 0.10 eV from measured ones on average, or 32% of their mean depth. It gave no value for 1 more, which may be the harder ones. The tests of the method as it's run here weren't blind: the calculation, and our rules for which values count, were refined after results on those cases had been seen, though nothing was fitted to them. With an earlier build of VASP, no larger supercell and the atoms held, a blind test missed our pass mark on 20 donors, whose depths were 0.13 eV from measured ones on average (59% of the mean depth)."}, "values": {"host_band_gap_eV": 3.67, "stable_charges": [1, 0], "further_charges_may_be_stable": true, "transition_levels": [{"charges": "+1/0", "rests_on": "a hydrogen-like model with r²SCAN's band mass", "above_valence_band_eV": 3.67, "below_conduction_band_eV": 0.0, "kind": "shallow donor"}]}}, "DD-RSH-CAM": {"method": {"name": "DD-RSH-CAM supercell at one k-point, with the atoms relaxed from where r²SCAN left them after a search in PBEsol, and corrected for its size, with r²SCAN's changes of energy in a larger supercell of 144 atoms", "program": "Our DFT code, after the semilocal runs in VASP 6.6.1, with our own scripts for the search, the relaxations and the size correction", "known_error": "As it's run here, against 31 measured levels of 4d and 5d metals on a site (21 in Si or Ge), this method was 0.17 eV off on average, or 13% of the gap (32% at worst), and mostly too high, where guessing mid-gap is 25% off. Any that it didn't find in the gap (6) count as at its edge. That passed our mark. It gave no value for 2 more. As it's run here, 20 levels of single donors were 0.15 eV from measured ones on average, or 50% of their mean depth, and mostly too deep. The tests of the method as it's run here weren't blind: the calculation, and our rules for which values count, were refined after results on those cases had been seen, though nothing was fitted to them. With an earlier build of VASP, no larger supercell and the atoms held, a blind test missed our pass mark on 17 donors, whose depths were 0.19 eV from measured ones on average (79% of the mean depth)."}, "values": {"host_band_gap_eV": 4.66, "stable_charges": [1, 0], "further_charges_may_be_stable": true, "transition_levels": [{"charges": "+1/0", "rests_on": "a hydrogen-like model with r²SCAN's band mass", "above_valence_band_eV": 4.66, "below_conduction_band_eV": 0.0, "kind": "shallow donor"}]}}}, "agreement": "The functionals r²SCAN, HSE06 and DD-RSH-CAM agree that this defect can turn positive (a donor level), and that it is stable at a charge of +1 and 0. A level counts here however deep it is, and needn't dope the crystal. Further charges may be stable in each. The one level that can be compared is (+1/0): r²SCAN, HSE06 and DD-RSH-CAM make it shallow by the same hydrogen-like model, and differ by under 1% of the gap. These results aren't independent: the hybrids start from r²SCAN's structures and spins, or from each other's, and try no other charge, and r²SCAN takes HSE06's band edges.", "formation_energy_from_the_elements_in_mid_gap": {"about": "The guest comes from its element at 0 K, and any atom that it replaces returns to its own, so no compound limits their chemical potentials. The Fermi level is in the middle of HSE06's gap, and each method has its own lowest charge there. The elements have r²SCAN's structures and magnetic orders in each method, but for weak moments and moves worth under 0.05 eV, and any change that r²SCAN found in a larger supercell is added in each. Unless it's noted otherwise, the r²SCAN and rev-vdW-DF2 values are VASP's, shifted by our DFT code's difference from it on single points in r²SCAN. The HSE06 value comes from the same code and supercells as its levels, with no dispersion forces. The rev-vdW-DF2 value comes from single points in VASP on r²SCAN's structures and spins, at each charge within 0.5 eV of the lowest in r²SCAN. HSE06's and rev-vdW-DF2's formation energies haven't been checked against measurements. HSE06's value rests on elemental Nb and Ti, and a hybrid is poorly suited to a metal with partly filled d bands.", "r²SCAN": {"program": "VASP, shifted towards our DFT code", "charge": 1, "energy_eV": -0.21}, "HSE06": {"program": "our DFT code", "charge": 1, "energy_eV": -0.31, "by_charge_with_fermi_level_at_valence_band_top_eV": {"+1": -2.15}}, "rev-vdW-DF2": {"program": "VASP, shifted towards our DFT code", "charge": 1, "energy_eV": -0.11}, "agreement": {"on_the_sign": "they agree", "spread_eV": 0.2, "spread_as_percent_of_the_mean_size": 95}}, "explaining_quantities": {"about": "These are for the first supercell, and the charges that came out stable, except those whose energy is only an estimate. Each functional relaxes from the last one's structure, and stops once it's predicted to gain under 8 meV more (16 in r²SCAN, after its first step), so distances may be a few hundredths of an Å off its own minimum, or still the last one's. One k-point can split bonds that should be equal, by as much as 6% for a soft centre in a narrow gap, and so a splitting of that size doesn't show a real distortion. A guest's move off its site may be false too. Orbitals are Kohn–Sham ones at the supercell's one k-point, which misses the band edges, and count from that functional's own valence-band top with no correction for the cell's charge, so they aren't transition levels. The nearest atoms needn't all be bonded.", "host_band_edges_on_r²SCAN's_structure_with_the_mean_potentials_aligned": {"r²SCAN": {"valence_band_top_eV": 0.0, "conduction_band_bottom_eV": 2.51}, "HSE06": {"valence_band_top_eV": -0.63, "conduction_band_bottom_eV": 3.0}}, "host_static_permittivity_in_r²SCAN_principal_values": [27.2, 58.1, 58.1], "r²SCAN": {"moments_and_shares": "within VASP's atomic spheres", "nearest_atoms_of_the_replaced_atom_Å": {"O": [1.93, 1.93, 1.93, 1.93, 1.99, 1.99]}, "by_charge": {"+1": {"no_atom_moved_in_this_functional": true, "nearest_atoms_Å": {"O": [1.95, 1.95, 1.95, 1.95, 2.01, 2.02]}, "guest_off_its_site_Å": 0.0, "largest_move_of_a_host_atom_Å": 0.07, "the_cell's_moment_μB": 0, "highest_filled_orbital": {"eV": -0.12, "percent_on_the_guest": 0}, "lowest_empty_orbital": {"eV": 2.94, "percent_on_the_guest": 2}}}}, "HSE06": {"moments_and_shares": "Hirshfeld's and Voronoi's, in our DFT code", "nearest_atoms_of_the_replaced_atom_Å": {"O": [1.94, 1.94, 1.93, 1.93, 1.98, 1.98]}, "by_charge": {"+1": {"nearest_atoms_Å": {"O": [1.94, 1.94, 1.94, 1.95, 2.0, 2.01]}, "guest_off_its_site_Å": 0.0, "largest_move_of_a_host_atom_Å": 0.07, "the_cell's_moment_μB": 0, "highest_filled_orbital": {"eV": -0.12, "percent_on_the_guest": 0}, "lowest_empty_orbital": {"eV": 4.13, "percent_on_the_guest": 2}}}}, "DD-RSH-CAM": {"moments_and_shares": "Hirshfeld's and Voronoi's, in our DFT code", "nearest_atoms_of_the_replaced_atom_Å": {"O": [1.94, 1.94, 1.94, 1.94, 1.96, 1.96]}, "by_charge": {"+1": {"nearest_atoms_Å": {"O": [1.94, 1.94, 1.94, 1.94, 1.99, 2.0]}, "guest_off_its_site_Å": 0.0, "largest_move_of_a_host_atom_Å": 0.07, "the_cell's_moment_μB": 0, "highest_filled_orbital": {"eV": -0.12, "percent_on_the_guest": 0}, "lowest_empty_orbital": {"eV": 5.1, "percent_on_the_guest": 4}}}}}, "structure": {"host": {"relaxed_in": "r²SCAN", "relaxed_by": "our DFT code", "origin_choice": 2, "cell": {"a": 3.778, "c": 9.58}, "sites": [["Ti", "4a", 0, 0.75, 0.125], ["O", "8e", 0, 0.25, 0.0823]], "starting_structure": "a measured one from the Crystallography Open Database"}, "defect_in_r²SCAN": {"supercell_vectors_Å": [[0.0, 0.0, 9.58], [-7.555, 7.555, 0.0], [-9.444, -1.889, 4.79]], "the_16_nearest_atoms_from_the_guest_by_charge_Å": {"+1": [["O", -0.01, 1.9, -0.42], ["O", 1.9, 0.0, 0.43], ["O", -0.01, -1.9, -0.42], ["O", -1.9, 0.0, 0.43], ["O", 0.01, 0.0, -2.01], ["O", 0.0, -0.01, 2.02], ["Ti", -0.01, 1.92, -2.44], ["Ti", 1.92, -0.02, 2.45], ["Ti", -1.93, 0.0, 2.44], ["Ti", 0.01, -1.94, -2.44], ["Ti", -0.01, 3.82, 0.01], ["Ti", 3.82, -0.01, 0.0], ["Ti", -3.82, 0.01, 0.0], ["Ti", 0.01, -3.82, 0.01], ["O", 1.89, 1.88, -2.81], ["O", -1.89, 1.88, -2.8]]}}}, "notes": {"on all the methods": ["Charges from +1 to −1 were calculated, in a supercell of 72 atoms whose images lie 9.6 Å apart. There, at one mean-value k-point, away from Γ, VASP relaxed 14 defect structures with PBEsol, and then, with r²SCAN, the best at each charge that the defect held. A relaxation stops, often at its first step in the second functional, once it is predicted to gain under 4 meV more in the first or 8 meV in the second (16 after its first step), and that gain is counted. One that runs out of steps may have up to 50 meV left. The size correction (after Kumagai and Oba) uses a static permittivity of 27 to 58 by axis. Of the structures in PBEsol, 4 began from random distortions, at a charge of +1. Where PBEsol left other forms near the best there, the lowest few were relaxed in r²SCAN too. That stage found no clearly lower state that is counted.", "Only the nearest neighbours are listed, so longer bonds may be left out.", "Every value leaves out spin–orbit coupling, which in r²SCAN hardly changes the host's gap.", "The host was relaxed with its symmetry kept. On a coarser k-mesh that both codes took, VASP's gap with the supercell's PAW files differs from our DFT code's in HSE06 by −0.082 eV (−2.3%), and in DD-RSH-CAM by −0.095 eV (−2.1%). The conduction-band bottom is set by our DFT code's gap, so depths below it from VASP's cells would change by as much against VASP's own.", "DD-RSH-CAM's share of exact exchange comes from the electronic permittivity in r²SCAN, and wasn't made self-consistent. Fitted to the screening in the random-phase approximation on r²SCAN's bands, its inverse range is 1.39 Å⁻¹.", "The search can still miss a lower structure. In 91 settled defects of a random sample, twelve further random starting structures at each charge that they held lowered the least energy at some Fermi level by over 0.1 eV in 11, in r²SCAN's first supercell. The median of those falls was 0.4 eV (17% of the gap), and the largest 1.9 eV. Counting unstable charges too, 27 of 424 states fell by over 0.1 eV. This record's values include no such further random structures.", "To scale any error here, 0.1 eV is 2.8% of this crystal's gap in HSE06. The tests and other runs of ours that the methods' notes cite mostly used earlier builds of the programs."], "on r²SCAN": ["Aligned by the mean electrostatic potential, HSE06's valence-band top lies 0.63 eV below r²SCAN's, and its conduction-band bottom 0.49 eV above r²SCAN's, whose gap is 2.51 eV with the supercell's settings. Unless it is said below, a deep level stays put while those edges move, so its depth changes by that edge's shift.", "With r²SCAN, VASP also relaxed the states that are stable or nearly so in a larger supercell, of 144 atoms whose images lie 12.2 Å apart, and corrected them likewise. That changed their energies by +0.01 eV at +1. The results include those changes, while the structures are the first cell's. Any other charge takes the change of the nearest one that was repeated. Counting from the valence-band top, the first cell alone gave (+1/0) shallow, under 0.01 eV from the conduction-band bottom by a hydrogen-like model.", "The level (+1/0) is shallow: no deeper state of its electron was found by a search that began in PBEsol, and a hydrogen-like model with a calculated band mass of 0.63 free-electron masses binds it by under 0.01 eV.", "At a charge of +1, it has 6 O at 1.95 to 2.02 Å, where Ti had 6 O at 1.93 to 1.99 Å.", "Where Nb has a partly filled d or f shell, its levels are less sure, since r²SCAN misplaces such a shell. At a charge of −1 the extra electrons spread widely from each of the search's usual starting structures that settled in PBEsol, whose conduction band lies too low. So four distorted starting structures were relaxed again at a k-point where that band lies 0.21 eV higher. None gave a settled structure with those electrons localised in the gap. A DX centre isn't ruled out.", "O₂ is taken as no richer than at 1000 K and 1 bar, and all else is at 0 K. When neutral it costs about nothing, so it mixes freely with the host.", "In such a compound of Ti, HSE06's gap may be too wide as well as too narrow, and the levels' depths err with it. The edges' error also passes into the formation energies of charged states, and of those with a shallow or localised carrier.", "The chemical potentials rest on energies at 0 K in r²SCAN, by our DFT code, of the elements, the host and any competing phases, each relaxed within its symmetry and searched for lower magnetic states in small cells. Those phases were picked from lists of known and predicted crystals by earlier calculations and learned potentials' estimates, so one may have been missed. Unmeasured cells that seem to be only the host with a little of the guest weren't counted.", "The formation energy depends only on the difference between the two chemical potentials, and other pairs may give the same."], "on HSE06": ["Our DFT code then relaxed the perfect cell and two of the defect's structures in HSE06, on the same lattice. The perfect cell's atoms moved by up to 0.01 Å, which gained 0.06 eV, and the defect's structures were given the same moves beforehand. The valence-band top and the gap of 3.67 eV are HSE06's by our DFT code for the crystal's own cell, whose atoms were relaxed likewise, but on a k-mesh and with its symmetry kept. That widened the gap by 0.04 eV.", "At each structure's end our DFT code searched for a lower electronic state, with the net spin free. The atoms were held in that search, so it can miss a state that is lower only once they have moved. For the states that count it found none more than 0.03 eV lower.", "With r²SCAN, VASP also relaxed the states that are stable or nearly so in a larger supercell, of 144 atoms whose images lie 12.2 Å apart, and corrected them likewise. That changed their energies by +0.01 eV at +1. HSE06 wasn't run in that cell, and its energies at those charges are given the same changes. Any other charge takes the change of the nearest one that was repeated.", "As the Fermi level rises through the gap, the defect's charge goes from +1 to 0. (+1/0) is shallow: no deeper state of its electron was found, and a hydrogen-like model with a calculated band mass of 0.63 free-electron masses binds it by under 0.01 eV. No negative state was found to be stable in the gap.", "Counting from the valence-band top, the study from r²SCAN's energies, in HSE06's gap of 3.63 eV on r²SCAN's structure, has (+1/0) shallow, under 0.01 eV from the conduction-band bottom by a hydrogen-like model.", "At a charge of +1, it has 6 O at 1.94 to 2.01 Å, where Ti had 6 O at 1.94 to 1.97 Å.", "In HSE06 some of the charge is in a band at a charge of 0, so that state is left out.", "The defect's own relaxation in HSE06 gained 0.01 eV at +1.", "Where Nb has a partly filled d or f shell, its levels are less sure, since its starting structures and spins come from semilocal functionals, and a hybrid too can misplace such a shell. At a charge of −1 the extra electrons spread widely from each of the search's usual starting structures that settled in PBEsol, whose conduction band lies too low. So four distorted starting structures were relaxed again at a k-point where that band lies 0.21 eV higher. None gave a settled structure with those electrons localised in the gap. A DX centre isn't ruled out.", "These further numbers aren't settled. A state at a charge of 0 isn't counted, since some of the charge is in a band. If it is counted, then by HSE06's own states, at +1 and 0, (+1/0) lies 0.26 eV inside the conduction band. The energy of so spread an electron depends on the cell. At its one k-point, the perfect crystal's lowest empty level lies 0.46 eV above the conduction-band bottom, and the electron gains up to 0.16 eV by exchange with itself.", "A shallow level's depth isn't the hybrid's own, since the model takes the mass and permittivity that the study in r²SCAN used. In such a compound of Ti, HSE06's gap may be too wide as well as too narrow, and the levels' depths err with it."], "on DD-RSH-CAM": ["Our DFT code then relaxed the perfect cell and two of the defect's structures in DD-RSH-CAM, on the same lattice. The perfect cell's atoms moved by up to 0.02 Å, which gained 0.19 eV, and the defect's structures were given the same moves beforehand. The valence-band top and the gap of 4.66 eV are DD-RSH-CAM's by our DFT code for the crystal's own cell, whose atoms were relaxed likewise, but on a k-mesh and with its symmetry kept. That widened the gap by 0.09 eV. DD-RSH-CAM's share of exact exchange falls from 100% at short range to 17% at long range, which is the inverse of the crystal's electronic permittivity, and is half way between at 0.3 Å. Where a band edge is made of d levels whose shell isn't full, DD-RSH-CAM's gap can be far too wide: by 1 to 3 eV in the monoxides from MnO to NiO (Liu et al., 2020, J. Phys.: Condens. Matter 32, 015502). In our tests it is 0.7 eV too wide in TiO₂, whose shell is empty, and in LiCoO₂, whose cobalt has no moment, it is 6.5 eV where HSE06 gives 4.2.", "At each structure's end our DFT code searched for a lower electronic state, with the net spin free. The atoms were held in that search, so it can miss a state that is lower only once they have moved. For the states that count it found none more than 0.03 eV lower.", "With r²SCAN, VASP also relaxed the states that are stable or nearly so in a larger supercell, of 144 atoms whose images lie 12.2 Å apart, and corrected them likewise. That changed their energies by +0.01 eV at +1. DD-RSH-CAM wasn't run in that cell, and its energies at those charges are given the same changes. Any other charge takes the change of the nearest one that was repeated.", "As the Fermi level rises through the gap, the defect's charge goes from +1 to 0. (+1/0) is shallow: no deeper state of its electron was found, and a hydrogen-like model with a calculated band mass of 0.63 free-electron masses binds it by under 0.01 eV. No negative state was found to be stable in the gap.", "Counting from the valence-band top, the study from r²SCAN's energies, in HSE06's gap of 3.6 eV, has (+1/0) shallow, under 0.01 eV from the conduction-band bottom by a hydrogen-like model.", "At a charge of +1, it has 6 O at 1.94 to 2.00 Å, where Ti had 6 O at 1.94 to 1.96 Å.", "The defect's own relaxation in DD-RSH-CAM gained 0.01 eV at +1 and 0.04 eV at 0.", "Where Nb has a partly filled d or f shell, its levels are less sure, since its starting structures and spins come from semilocal functionals, and a hybrid too can misplace such a shell. At a charge of −1 the extra electrons spread widely from each of the search's usual starting structures that settled in PBEsol, whose conduction band lies too low. So four distorted starting structures were relaxed again at a k-point where that band lies 0.21 eV higher. None gave a settled structure with those electrons localised in the gap. A DX centre isn't ruled out.", "A shallow level's depth isn't the hybrid's own, since the model takes the mass and permittivity that the study in r²SCAN used."]}, "run_times": ["HSE06 single point, with a search for lower states, in our DFT code (72 atoms): 349 s on 8 vCPUs (AMD EPYC).", "HSE06 relaxation, with a search for lower states, in our DFT code (72 atoms): 170 s on 8 vCPUs (AMD EPYC).", "HSE06 band edges of the host in our DFT code (6 atoms): 8 s on 16 vCPUs (AMD EPYC).", "HSE06 relaxation of the host's own cell in our DFT code (6 atoms): 70 s on 8 vCPUs (Intel Xeon).", "HSE06 band edges of the host in our DFT code (6 atoms): 18 s on 8 vCPUs (AMD EPYC).", "HSE06 relaxation, with a search for lower states, in our DFT code (72 atoms): 22 s on one H100.", "HSE06 relaxation, with a search for lower states, in our DFT code (72 atoms): 44 s on one H200.", "DD-RSH-CAM single point, with a search for lower states, in our DFT code (72 atoms): 396 s on 8 vCPUs (AMD EPYC).", "DD-RSH-CAM relaxation, with a search for lower states, in our DFT code (72 atoms): 197 s on 8 vCPUs (AMD EPYC).", "DD-RSH-CAM band edges of the host in our DFT code (6 atoms): 13 s on 16 vCPUs (AMD EPYC).", "DD-RSH-CAM relaxation of the host's own cell in our DFT code (6 atoms): 35 s on 8 vCPUs (AMD EPYC).", "DD-RSH-CAM band edges of the host in our DFT code (6 atoms): 32 s on 8 vCPUs (AMD EPYC).", "DD-RSH-CAM relaxation, with a search for lower states, in our DFT code (72 atoms): 35 s on one H200.", "DD-RSH-CAM relaxation, with a search for lower states, in our DFT code (72 atoms): 57 s on one H100.", "HSE06 single point of a reference in our DFT code, 2 runs (1 to 2 atoms): 20 to 37 s each on 8 vCPUs (AMD EPYC).", "r²SCAN single point, with a search for lower states, in our DFT code, 2 runs (72 atoms): 30 s each on 8 vCPUs (AMD EPYC).", "r²SCAN single point of a reference in our DFT code, 2 runs (1 to 2 atoms): 5 to 6 s each on 8 vCPUs (AMD EPYC)."]}